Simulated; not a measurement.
{"formula": "TlPbPrBr6", "space_group": "P-31c", "property": "band gap", "method": {"name": "HSE06, without phonons or spin–orbit coupling, but for the values that name the coupling", "program": "Our DFT code (and our DFT code for the ground state's spin–orbit coupling)", "known_error": "In our tests on ten halides of Tl or Pb, HSE06 without spin–orbit coupling missed the measured gap by 0.3 eV on average, either way."}, "notes": ["Real 4f levels can lie within the gap, and absorb light below it.", "In our tests on five halides of Tl or Pb, HSE06's gap with the coupling was 0.4 to 1.0 eV narrower than the measured one.", "The remaining notes are on the crystal's structure and ground state.", "Pr is calculated as trivalent, with its 4f electrons held in the core, so their moment and levels are left out. Its PAW file is pslibrary's, regenerated with an added f projector that was set by agreement with VASP."], "values": {"band_gap_eV": 4.21, "gap_type": "indirect", "valence_top_at": "Γ", "conduction_bottom_at": "M", "least_direct_gap_eV": 4.36, "least_direct_gap_at": "Γ", "band_gap_with_spin_orbit_eV": 3.57, "least_direct_gap_with_spin_orbit_eV": 3.57}, "structure": {"cell": {"a": 7.681, "c": 13.489}, "sites": [["Tl", "2b", 0, 0, 0], ["Pb", "2c", "1/3", "2/3", 0.25], ["Pr", "2d", "2/3", "1/3", 0.25], ["Br", "12i", 0.0097, 0.3696, 0.6257]], "relaxed_in": "r²SCAN+rVV10", "starting_structure": "a calculated one from the Alexandria database"}, "ground_state": {"method": "r²SCAN+rVV10", "program": "Our DFT code, and our DFT code for spin–orbit coupling", "energy_above_hull_meV_per_atom": 76, "band_gap_eV": 3.71, "band_gap_with_spin_orbit_eV": 3.07, "magnetic_order_without_4f_moments": "none"}, "notes_on_the_results": {"notes": ["The gap with spin–orbit coupling is HSE06's, less the 0.64 eV that the coupling takes from the gap in r²SCAN+rVV10 on this structure. That is only an estimate. The least direct gap with it is estimated in the same way. HSE06 itself wasn't run with the coupling, which the build that ran it can't add with 4f electrons in the core.", "The remaining notes are on the crystal's structure and ground state.", "The earlier builds can't add it with PAW files that hold 4f electrons in the core. The two runs' gaps are 3.09 eV with the coupling and 3.73 eV without it, and the gap that is given adds that change to the ground state's own."]}, "run_times": {"this_property": ["Our DFT code, HSE06 single point with band energies (18 atoms, 12 k-points, bands at 2 k-points): 2.0 min on 16 vCPUs (Intel Xeon)."]}}